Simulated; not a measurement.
{"formula": "Cs2Mo4O13", "space_group": "P-1", "property": "Bader charges", "method": {"name": "r²SCAN, with Bader's analysis of the density", "program": "our DFT code", "known_error": "In our tests on over 100 crystals, our DFT code's and VASP's mean charges of an element differed by 0.01 e in the median, and by about 0.3 e at most, in perchlorates, where our DFT code's match a calculation with all the electrons."}, "notes": ["Sites are numbered by element in the order of the structure's list, and are given only where an element's atoms differ by 0.05 e or more.", "A Bader charge is not an oxidation state: in a salt it's usually smaller, and in an alloy it also counts how the atoms share the space.", "Our own script averages the atoms' charges, and gives any maximum of the density on a bond between two like atoms of a non-metal or metalloid to those atoms.", "The remaining notes are on the crystal's structure and ground state.", "In a wide-gap oxide of Ti, V, Nb, Ta, Mo or W, the gap in r²SCAN is typically 0 to 15% below the measured edge of absorption, by our tests."], "values": {"mean_charges_e": {"Cs": 0.93, "Mo": 2.77, "O": -0.99}, "charges_of_unlike_sites_e": {"O1": -0.91, "O2": -0.86, "O3": -0.83, "O4": -1.17, "O5": -0.9, "O6": -1.14, "O7": -1.08, "O8": -0.89, "O9": -1.19, "O10": -0.9, "O11": -1.15, "O12": -0.94, "O13": -0.96}, "mean_basin_volumes_Å3": {"Cs": 36.4, "Mo": 9.4, "O": 16.4}}, "structure": {"cell": {"a": 8.457, "b": 8.734, "c": 10.479, "alpha": 106.52, "beta": 103.52, "gamma": 109.4}, "sites": [["Cs", "2i", 0.0767, 0.1257, 0.3046], ["Cs", "2i", 0.3518, 0.8078, 0.5845], ["Mo", "2i", 0.1213, 0.4387, 0.7328], ["Mo", "2i", 0.1486, 0.7125, 0.0511], ["Mo", "2i", 0.4643, 0.2852, 0.965], ["Mo", "2i", 0.4963, 0.5815, 0.2866], ["O", "2i", 0.0035, 0.7818, 0.3725], ["O", "2i", 0.0129, 0.5416, 0.6567], ["O", "2i", 0.0148, 0.7781, 0.9539], ["O", "2i", 0.0183, 0.4318, 0.8859], ["O", "2i", 0.2754, 0.8971, 0.2058], ["O", "2i", 0.2987, 0.7003, 0.9316], ["O", "2i", 0.3115, 0.4921, 0.6647], ["O", "2i", 0.3498, 0.0679, 0.8534], ["O", "2i", 0.3504, 0.3963, 0.872], ["O", "2i", 0.3508, 0.4845, 0.3586], ["O", "2i", 0.3594, 0.6173, 0.138], ["O", "2i", 0.3864, 0.2027, 0.5902], ["O", "2i", 0.392, 0.3068, 0.1094]], "relaxed_in": "r²SCAN", "starting_structure": "a calculated one from the Materials Project"}, "ground_state": {"method": "r²SCAN", "program": "our DFT code", "energy_above_hull_meV_per_atom": 3, "magnetic_order": "none"}, "run_times": {"this_property": ["Our DFT code, r²SCAN single point with Bader charges (38 atoms, 72 k-points): 48 s on 16 vCPUs (AMD EPYC)."]}}